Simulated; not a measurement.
{"formula": "CaMg2As2", "space_group": "P-3m1", "property": "point defect", "of": {"defect": "Mg vacancy"}, "method": {"name": "r²SCAN supercell at one k-point, searched from several starting structures in PBEsol, corrected for its size, and set against HSE06's band edges", "program": "VASP 6.6.1, with our DFT code for the band edges and the permittivity, and pydefect 0.10.1 for the correction"}, "notes": ["Charges from +4 to −2 were calculated, in a supercell of 50 atoms whose images lie 10.4 Å apart. There, at one mean-value k-point, away from Γ, VASP relaxed 28 defect structures with PBEsol, and then, with r²SCAN, the best at each charge that the defect held. A relaxation stops, often at its first step in the second functional, once it is predicted to gain under 4 meV more in the first or 8 meV in the second, and that gain is counted. One that runs out of steps may have up to 50 meV left. The size correction (after Kumagai and Oba) uses a static permittivity of 13.2 to 15.6 by axis.", "At a charge of 0 or above, the vacancy's holes can bond the anions around it in many ways. So further starting structures brought those anions together, or moved one towards the empty site. The most promising new structures, if any, were also relaxed in r²SCAN, and count where it finds them clearly lower. A still lower one isn't ruled out.", "Only the nearest neighbours are listed, so longer bonds may be left out.", "The remaining notes are on the crystal's structure and ground state.", "The gap in r²SCAN is typically 20 to 30% too narrow, by our tests."], "caution": "Some of these results are doubtful; see the notes after them.", "structure": {"cell": {"a": 4.347, "c": 7.117}, "sites": [["Ca", "1a", 0, 0, 0], ["Mg", "2d", "1/3", "2/3", 0.3662], ["As", "2d", "1/3", "2/3", 0.7492]], "relaxed_in": "r²SCAN", "starting_structure": "a measured one from the Crystallography Open Database"}, "values": {"host_band_gap_eV": 1.91, "stable_charges": [0, -1, -2], "transition_levels": [{"charges": "0/-1", "above_valence_band_eV": 0.03, "below_conduction_band_eV": 1.88, "kind": "shallow acceptor"}, {"charges": "-1/-2", "above_valence_band_eV": 0.11, "below_conduction_band_eV": 1.8, "kind": "shallow acceptor"}], "formation_energy_with_fermi_level_at_valence_band_top_eV": {"+2": 2.69, "0": 2.52, "-1": 2.54, "-2": 2.65}, "formation_energy_with_fermi_level_in_mid_gap_eV": 0.75, "growth_for_these_energies": {"favours_the_defect": "most", "chemical_potentials_from_elements_at_0_K_eV": {"Mg": -1.52}, "in_equilibrium_with": ["solid CaAs₃ from the Materials Project", "solid CaAs from the Materials Project"]}, "opposite_growth": {"chemical_potentials_from_elements_at_0_K_eV": {"Mg": 0.0}, "in_equilibrium_with": ["elemental Mg"], "adds_to_formation_energy_eV": 1.52}}, "ground_state": {"method": "r²SCAN", "program": "our DFT code", "energy_above_hull_meV_per_atom": 0, "magnetic_order": "none"}, "notes_on_the_results": {"notes": ["Aligned by the mean electrostatic potential, HSE06's valence-band top lies 0.21 eV below r²SCAN's, and its conduction-band bottom 0.04 eV above r²SCAN's, whose gap is 1.66 eV with the supercell's settings. Unless it is said below, a deep level stays put while those edges move, so its depth changes by that edge's shift.", "The level (0/−1) is shallow: no deeper state of its hole was found by a search that began in PBEsol, and a hydrogen-like model with a calculated band mass of 0.38 free-electron masses binds it by roughly 0.026 eV. The level (−1/−2) is shallow: no deeper state of its hole was found by a search that began in PBEsol, and a hydrogen-like model with a calculated band mass of 0.38 free-electron masses binds it by roughly 0.11 eV. No positive state was found to be stable in the gap (though the crossing (+2/−2) lies only 0.01 eV inside the valence band).", "At a charge of −2, its 4 nearest As (at first 2.64 to 2.73 Å away) move about 0.1 Å outwards, and its 3 nearest Mg (at first 3.15 Å away) move about 0.25 Å inwards.", "At a charge of +2 it or the atoms near it can rearrange, but the best such structure that was found misses being stable by 0.17 eV where it comes nearest: one As atom nearby moves 2.7 Å, into the empty site, and then has 3 As at 2.64 to 2.67 Å and 3 Mg at 3.10 to 3.14 Å.", "These numbers aren't settled, and are only for information. With the Fermi level at the valence-band top, the formation energy came out at 3.54 eV at a charge of +4.", "With the Fermi level at the valence-band top, the formation energy is 2.97 eV at a charge of +3 and 3.49 eV at +1. By these runs those charges are never stable, and in a larger cell the defect may not keep them.", "With the Fermi level less than 0.58 eV below the conduction-band bottom its energy is below zero, so it would form until it had pushed the Fermi level back."], "on_the_method": {"known_error": "This sort of defect wasn't checked systematically, but donors' levels deeper than 0.1 eV were 0.4 eV from measured ones on average, and anion vacancies' 0.6 eV; formation energies were 0.5 eV off for Schottky and Frenkel pairs, nearly all in halides, and a like calculation of neutral oxygen vacancies was 0.8 eV off."}}, "run_times": {"this_property": ["Our DFT code, r²SCAN single point (5 atoms, 108 k-points): 4 s on 4 vCPUs (AMD EPYC).", "Our DFT code, HSE06 single point with band energies (5 atoms, 108 k-points, bands at 2 k-points): 23 s on 16 vCPUs (AMD EPYC).", "Our DFT code, r²SCAN single point with band energies (5 atoms, 196 k-points, bands at 4 k-points): 5 s on 4 vCPUs (AMD EPYC).", "Our DFT code, r²SCAN DFPT Γ-point phonons, permittivity and Born charges with their ground state (5 atoms, 144 k-points, 405-point k-mesh for the density and further k-points of its own for the field's response): 19 s on 16 vCPUs (AMD EPYC).", "pydefect, finite-size charge corrections, 26 runs: 2 to 3 s each on 4 vCPUs (AMD EPYC), summing to 65 s.", "Its runs, timed or not, include those on the perfect crystal, and any on an element, but not those behind its hull of competing phases."]}}